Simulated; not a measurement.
{"formula": "Zn2NBr", "space_group": "Pna2_1", "property": "Seebeck coefficient against doping and temperature", "of": {"carriers": "holes"}, "method": {"name": "Boltzmann equation at a constant relaxation time, on HSE06's bands with spin–orbit coupling, as our own script fitted them to its levels and r²SCAN's", "program": "The DFT code and BoltzTraP2 26.3.1", "known_error": "In our only tests with gaps over 1 eV in r²SCAN, on three oxides and TiCoSb, whose gaps reach 2.2 eV, it fell short of all 14 measured coefficients, typically by a third."}, "notes": ["BoltzTraP2 interpolated the bands from 142 k-points that symmetry leaves distinct, and misses further points near the edges by about 3 meV.", "Each mass is that of one parabolic band with as many holes and the same conductivity or Seebeck coefficient.", "While one sign of carrier conducts, the coefficient depends on how the relaxation time changes with energy, and not on its length. The second set of values has scattering in proportion to the density of states, which in doped crystals missed measurements by more, nearly always falling short, and sometimes had the wrong sign.", "Doping only moves the Fermi level in the static crystal's bands, which is crude at 10²¹ per cm³. Phonon drag and polarons are left out, and whether the crystal can be so doped or so heated isn't calculated.", "The remaining notes are on the crystal's structure and ground state.", "The gap in r²SCAN is typically 20 to 30% too narrow, by our tests."], "caution": "Some of these results are doubtful; see the notes after them.", "structure": {"cell": {"a": 6.207, "b": 7.639, "c": 6.087}, "sites": [["Zn", "4a", 0.0076, 0.0118, 0], ["Zn", "4a", 0.1252, 0.6789, 0.2236], ["N", "4a", 0.0726, 0.1275, 0.7384], ["Br", "4a", 0.0845, 0.6156, 0.7423]], "relaxed_in": "r²SCAN", "starting_structure": "a calculated one from the Materials Project"}, "values": {"net_doping_per_cm3": [1e+18, 1e+19, 1e+20, 1e+21], "seebeck_coefficient_microvolt_per_K": {"300 K": [662, 464, 267, 93], "600 K": [743, 544, 347, 161], "900 K": [789, 591, 393, 200]}, "seebeck_coefficient_with_scattering_by_density_of_states_microvolt_per_K": {"300 K": [616, 418, 227, 59], "600 K": [697, 498, 301, 115], "900 K": [742, 544, 346, 155]}, "seebeck_coefficient_by_axis_microvolt_per_K": {"a": {"300 K": [653, 455, 258, 82], "600 K": [731, 533, 335, 150], "900 K": [780, 582, 384, 193]}, "b": {"300 K": [678, 480, 284, 109], "600 K": [758, 560, 363, 172], "900 K": [796, 598, 399, 203]}, "c": {"300 K": [699, 502, 310, 148], "600 K": [823, 625, 428, 240], "900 K": [899, 701, 503, 310]}}, "conductivity_over_relaxation_time_1e18_per_ohm_m_s": {"300 K": [0.024, 0.24, 2.3, 20], "600 K": [0.02, 0.2, 1.9, 18], "900 K": [0.017, 0.17, 1.6, 15]}, "conductivity_over_relaxation_time_by_axis_1e18_per_ohm_m_s": {"a": {"300 K": [0.047, 0.47, 4.6, 36], "600 K": [0.036, 0.36, 3.5, 30], "900 K": [0.029, 0.29, 2.8, 26]}, "b": {"300 K": [0.023, 0.23, 2.3, 23], "600 K": [0.022, 0.22, 2.2, 21], "900 K": [0.02, 0.2, 2.0, 19]}, "c": {"300 K": [0.00062, 0.0062, 0.062, 0.76], "600 K": [0.00083, 0.0083, 0.084, 0.96], "900 K": [0.0011, 0.011, 0.11, 1.2]}}, "fermi_level_below_the_valence_band_top_eV": {"300 K": [-0.14, -0.08, -0.01, 0.08], "600 K": [-0.33, -0.21, -0.09, 0.06], "900 K": [-0.54, -0.37, -0.18, 0.01]}, "conductivity_mass_in_electron_masses": {"300 K": [1.2, 1.2, 1.2, 1.4], "600 K": [1.4, 1.4, 1.5, 1.6], "900 K": [1.7, 1.7, 1.7, 1.9]}, "seebeck_mass_in_electron_masses": {"300 K": [3.7, 3.7, 3.6, 3.3], "600 K": [3.4, 3.4, 3.4, 3.4], "900 K": [3.3, 3.3, 3.3, 3.2]}, "highest_power_factor_over_relaxation_time_1e10_W_per_m_K2_s": {"300 K": 21, "600 K": 46, "900 K": 61}, "doping_at_that_power_factor_per_cm3": {"300 K": 3e+20, "600 K": 1e+21, "900 K": 1e+21}, "seebeck_coefficient_at_that_power_factor_microvolt_per_K": {"300 K": 167, "600 K": 161, "900 K": 200}, "gap_of_these_bands_eV": 3.34}, "ground_state": {"method": "r²SCAN", "program": "dft", "energy_above_hull_meV_per_atom": 0, "magnetic_order": "none"}, "notes_on_the_results": {"notes": ["The bands are r²SCAN's, corrected by a fit to HSE06's own levels at 38 k-points. Near the edges the fit misses a point that is left out of it by about 7 meV, on average.", "The bands have a gap of 3.34 eV, against a gap of 2.51 eV in r²SCAN with spin–orbit coupling.", "Within 0.3 eV of their top, the valence bands have maxima at Γ (one valley, shared by 2 bands), at a point near k = (0, 0, 0.35) (2 valleys, 0.12 eV lower), at the zone-boundary point k = (0, 0, 0.5) (one valley, in one spin–orbit branch, 0.16 eV lower), at Γ (one valley, 0.20 eV lower) and further off at other points. Here k is in the reciprocal axes of the conventional cell. Near the valence band's top the fit misses one of HSE06's own levels by 31 meV, so a valley there may be only the fit's, and the holes' masses and coefficients may be well off. Valleys with a barrier of under 15 meV between them count as one. Where the coupling parts the spins, a valley that is named for a point may lie beside it.", "The values without an axis are for grains of all orientations side by side. It can conduct under 5% as well along c as it does at best, so the coefficient there is of little use.", "The highest power factor is sought among the dopings of 10¹⁷ to 10²¹ per cm³ that give the coefficient the carriers' own sign, and leave the Fermi level within 0.5 eV of the gap. At 600 and 900 K it is still rising at one of those limits."]}, "run_times": {"this_property": ["r²SCAN+SOC single point with band energies, 6 runs (16 atoms, 36 k-points): from 22 s (bands at 26 k-points) to 65 s (bands at 72 k-points) on 16 vCPUs (Intel Xeon), summing to 3.9 min.", "Gaussian-process model of a hybrid's correction to the bands, 3 runs: 1 s each on 4 vCPUs (AMD EPYC), summing to 3 s.", "HSE06+SOC single point with band energies, 4 runs (16 atoms, 3×3×3 k-mesh, light settings): from 2.5 min (bands at 6 k-points) to 3.7 min (bands at 9 k-points) on 32 vCPUs (Intel Xeon), summing to 12 min.", "BoltzTraP2, band interpolation and Boltzmann transport (16 atoms, 26 bands, 142 irreducible k-points): 7 s on 4 vCPUs (AMD EPYC).", "BoltzTraP2, band interpolation and search for valleys (16 atoms, 26 bands, 142 irreducible k-points): 3 s on 4 vCPUs (AMD EPYC).", "Together these used 7.5 vCPU-hours."]}}